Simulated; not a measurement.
{"formula": "NaDySe2", "space_group": "R-3m", "property": "point defect", "of": {"defect": "Br on Se's site"}, "method": {"name": "r²SCAN+rVV10 supercell at one k-point, searched from several starting structures in PBEsol, corrected for its size, and set against HSE06's band edges", "program": "VASP 6.6.1, with our DFT code for the band edges and the permittivity, and pydefect 0.10.1 for the correction"}, "notes": ["Charges from +1 to −1 were calculated, in a supercell of 48 atoms whose images lie 11.0 Å apart. There, at one mean-value k-point, away from Γ, VASP relaxed ten defect structures with PBEsol, and then, with r²SCAN+rVV10, the best at each charge that the defect held. A relaxation stops, often at its first step in the second functional, once it is predicted to gain under 4 meV more in the first or 8 meV in the second, and that gain is counted. One that runs out of steps may have up to 50 meV left. The size correction (after Kumagai and Oba) uses a static permittivity of 8.8 to 15.2 by axis.", "The competing phases have Dy only as trivalent, so a real phase with another valence could raise the defect's least cost.", "The remaining notes are on the crystal's structure and ground state.", "Dy is calculated as trivalent, with its 4f electrons held in the core, so their moment and levels are left out. Its PAW file is pslibrary's, regenerated with an added f projector that was set by agreement with VASP.", "The gap in r²SCAN+rVV10 is usually too narrow, but the 4f levels that are left out, above all Pr's and Tb's, can really lie inside a wide gap, and make the real one narrower still."], "caution": "Some of these results are doubtful; see the notes after them.", "values": {"host_band_gap_eV": 2.62, "stable_charges": [1, 0], "transition_levels": [{"charges": "+1/0", "above_valence_band_eV": 2.58, "below_conduction_band_eV": 0.04, "kind": "shallow donor"}], "formation_energy_with_fermi_level_at_valence_band_top_eV": {"+1": -1.75, "0": 0.83}, "formation_energy_with_fermi_level_in_mid_gap_eV": -0.44, "growth_for_these_energies": {"favours_the_defect": "most", "chemical_potentials_from_elements_at_0_K_eV": {"Br": -2.98, "Se": -3.23}, "in_equilibrium_with": ["solid NaBr from the Materials Project", "solid NaDy₃Se₄ from Alexandria"]}}, "structure": {"cell": {"a": 4.103, "c": 20.584}, "sites": [["Na", "3a", 0, 0, 0], ["Dy", "3b", 0, 0, 0.5], ["Se", "6c", 0, 0, 0.2442]], "relaxed_in": "r²SCAN+rVV10", "starting_structure": "a calculated one from the Materials Project"}, "ground_state": {"method": "r²SCAN+rVV10", "program": "our DFT code", "energy_above_hull_meV_per_atom": 0, "magnetic_order_without_4f_moments": "none"}, "notes_on_the_results": {"notes": ["Aligned by the mean electrostatic potential, HSE06's valence-band top lies 0.27 eV below r²SCAN+rVV10's, and its conduction-band bottom 0.16 eV above r²SCAN+rVV10's, whose gap is 2.19 eV with the supercell's settings. The 4f electrons of Dy are held in the core, so any band edge, level or trapping that they would bring is left out. Unless it is said below, a deep level stays put while those edges move, so its depth changes by that edge's shift.", "The level (+1/0) is shallow: no deeper state of its electron was found by a search that began in PBEsol, and a hydrogen-like model with a calculated band mass of 0.48 free-electron masses binds it by roughly 0.04 eV.", "At a charge of +1, it has 3 Dy at 3.03 Å and 3 Na at 3.08 Å, where Se had 3 Dy at 2.86 Å and 3 Na at 3.00 Å.", "At a charge of −1 the extra electrons spread widely from each of the search's usual starting structures that settled in PBEsol, whose conduction band lies too low. So four distorted starting structures were relaxed again at a k-point where that band lies 0.29 eV higher. None gave a settled structure with those electrons localised in the gap. A DX centre isn't ruled out.", "Br₂ is taken as no richer than at 1000 K and 1 bar, and all else is at 0 K. With the Fermi level less than 1.75 eV above the valence-band top its energy is below zero, so it would form until it had pushed the Fermi level back.", "Only the nearest neighbours are listed, so longer bonds may be left out. HSE06 often makes so wide a gap too narrow, by a few tenths of an eV or, in the widest, by over 2 eV, so levels may lie further from one edge or both than is given, and one just inside the true gap may be missed. The edges' error also passes into the formation energies of charged states, and of those with a shallow or localised carrier."], "on_the_method": {"known_error": "Twenty donors' levels were 0.15 eV from measured ones on average, but the seven deeper than 0.1 eV were 0.4 off and the worst 1.4; formation energies were 0.5 eV off for Schottky and Frenkel pairs, nearly all in halides, and a like calculation of neutral oxygen vacancies was 0.8 eV off."}}, "run_times": {"this_property": ["Our DFT code, r²SCAN single point, 2 runs (4 atoms): 6 s (108 k-points) and 8 s (400 k-points) on 4 vCPUs (AMD EPYC).", "Our DFT code, r²SCAN single point with band energies, 3 runs (4 atoms): from 6 s (108 k-points, bands at 8 k-points) to 7 s (196 k-points, bands at 4 k-points) on 4 vCPUs (AMD EPYC), summing to 20 s.", "Our DFT code, HSE06 single point (4 atoms, 108 k-points): 13 s on 16 vCPUs (AMD EPYC).", "Our DFT code, r²SCAN DFPT Γ-point phonons, permittivity and Born charges with their ground state (4 atoms, 108 k-points, 864-point k-mesh for the field's response in a reduced basis, 1,176-point k-mesh for the sum of the electric susceptibility): 4.5 min on 4 vCPUs (AMD EPYC).", "pydefect, finite-size charge corrections, 9 runs: 2 to 3 s each on 4 vCPUs (AMD EPYC), summing to 25 s.", "Its runs, timed or not, include those on the perfect crystal, and any on an element, but not those behind its hull of competing phases."]}}